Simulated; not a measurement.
{"formula": "Hf2CoIrBi2", "space_group": "Pm", "property": "band gap", "method": {"name": "HSE06, without phonons or spin–orbit coupling, but for the values that name the coupling", "program": "dft", "known_error": "In our tests on eight compounds of Cr, Fe, Co or Ni without moments, HSE06's gap was always wider than the measured one, by 0.5 to 2.3 eV, about as much as it lay above plain r²SCAN's."}, "notes": ["In our tests on eight semiconductors of Ru or Ir, HSE06's gaps were 0.3 eV wider than measured on average, and r²SCAN's were the nearer in six.", "The change that spin–orbit coupling makes to the gap is from HSE06 made self-consistent with it.", "The remaining notes are on the crystal's structure and ground state.", "r²SCAN puts the magnetic metals Cr, Fe and Co too low in energy beside many of their compounds, so one that has been made can seem unstable, most of all where that element is among its competing phases."], "caution": "The crystal's structure or ground state is in some doubt; see the notes after the results.", "structure": {"cell": {"a": 7.716, "b": 4.445, "c": 14.752, "beta": 99.87}, "sites": [["Hf", "1a", 0, 0, 0], ["Hf", "1a", 0.2455, 0, 0.7489], ["Hf", "1a", 0.4942, 0, 0.4927], ["Hf", "1a", 0.752, 0, 0.2505], ["Hf", "1b", 0.2485, 0.5, 0.2512], ["Hf", "1b", 0.4964, 0.5, 0.0004], ["Hf", "1b", 0.7483, 0.5, 0.7484], ["Hf", "1b", 0.9981, 0.5, 0.4925], ["Co", "1a", 0.0628, 0, 0.1884], ["Co", "1a", 0.3088, 0, 0.9377], ["Co", "1a", 0.8112, 0, 0.4326], ["Co", "1b", 0.3088, 0.5, 0.4322], ["Ir", "1a", 0.5583, 0, 0.6836], ["Ir", "1b", 0.0594, 0.5, 0.684], ["Ir", "1b", 0.5617, 0.5, 0.1876], ["Ir", "1b", 0.8113, 0.5, 0.9377], ["Bi", "1a", 0.1233, 0, 0.372], ["Bi", "1a", 0.3614, 0, 0.1215], ["Bi", "1a", 0.6107, 0, 0.8754], ["Bi", "1a", 0.869, 0, 0.6139], ["Bi", "1b", 0.1344, 0.5, 0.8771], ["Bi", "1b", 0.3693, 0.5, 0.6142], ["Bi", "1b", 0.6257, 0.5, 0.3785], ["Bi", "1b", 0.887, 0.5, 0.1294]], "relaxed_in": "r²SCAN", "starting_structure": "a calculated one from the Open Quantum Materials Database"}, "values": {"band_gap_eV": 0.85, "gap_type": "direct", "valence_top_at": "Γ", "conduction_bottom_at": "Γ", "least_direct_gap_eV": 0.85, "band_gap_with_spin_orbit_eV": 0.77, "least_direct_gap_with_spin_orbit_eV": 0.77}, "ground_state": {"method": "r²SCAN", "program": "dft", "energy_above_hull_meV_per_atom": 13, "band_gap_eV": 0.52, "band_gap_with_spin_orbit_eV": 0.46, "magnetic_order": "none"}, "notes_on_the_results": {"notes": ["The coupling changes the ground state's gap by at most a third, and on average narrows its direct gaps by under a third of the least one, so the bands are taken not to be inverted by it.", "The remaining notes are on the crystal's structure and ground state.", "The ground state's band edges weren't searched for again with spin–orbit coupling, so its gap with that may be too wide."]}, "run_times": {"this_property": ["HSE06 single point with band energies, 2 runs (24 atoms): 2.4 min (32 k-points, bands at 3 k-points) and 2.4 min (30 k-points, bands at 5 k-points) on 32 vCPUs (Intel Xeon).", "HSE06 single point with band energies (24 atoms, 8 k-points, bands at 3 k-points): 39 s on 16 vCPUs (AMD EPYC).", "HSE06+SOC single point (24 atoms, 30 k-points): 22 min on 32 vCPUs (Intel Xeon).", "Together these used 14 vCPU-hours."]}}